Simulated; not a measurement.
{"formula": "K4NaF6", "space_group": "R-3c", "property": "magnetic ground state among collinear orders", "method": {"name": "r²SCAN", "program": "dft", "known_error": "On oxides and halides that come out as metals without a U in our tests, it told rightly whether a magnet has a net moment or is an antiferromagnet in 25 of 44, and gave moments to 32 of 38 that have no magnetic order. Its competing phases and elements may have used any of our builds. Put on one zero, their energies agreed within 0.13 meV per atom in nine of ten, but about one magnetic run in fifty ended in another state."}, "notes": ["The moments are spins alone, and a site's is that within a sphere whose radius is about 0.4 of its atom's shortest bond.", "r²SCAN can give a metal moments that are too large, or that the real one lacks, and can choose the wrong order."], "caution": "Some of these results are doubtful; see the notes after them.", "values": {"magnetic_order": "ferromagnetic", "kind_of_order_is_decided_in_this_method": false, "net_moment_μB_per_formula_unit": 1.0, "magnetisation_T": 0.063, "site_moments_μB": {"F": 0.17}, "spin_polarisation_at_fermi_level_percent": -100, "whole_band_gap_of_the_insulating_spin_eV": 7.69, "list_of_orders": [{"order": "parallel spins", "energy_meV_per_magnetic_atom": 0}, {"order": "spins opposed in none of the F–F pairs at 3.14 Å, all at 3.25 Å and all at 3.31 Å", "energy_meV_per_magnetic_atom": 0.6}, {"order": "parallel spins on F with the smaller F opposed (0.2 μB on only 2/3 of the F)", "energy_meV_per_magnetic_atom": 3.4}, {"order": "spins opposed in 1/3 of the F–F pairs at 3.14 Å, 2/3 at 3.25 Å and 2/3 at 3.31 Å (0.2 μB on only 2/3 of the F)", "energy_meV_per_magnetic_atom": 3.5}]}, "structure": {"cell": {"a": 10.004, "c": 12.887}, "sites": [["K", "6a", 0, 0, 0.25], ["K", "18e", 0.3714, 0, 0.25], ["Na", "6b", 0, 0, 0], ["F", "36f", 0.0199, 0.1902, 0.3954]], "relaxed_in": "r²SCAN", "starting_structure": "a calculated one from the Alexandria database"}, "ground_state": {"method": "r²SCAN", "program": "dft", "energy_above_hull_meV_per_atom": 49}, "notes_on_the_results": {"notes": ["By their coarse meshes of k-points, the list's energies can be several meV off.", "The polarisation is averaged over about 0.1 eV, and is negative since it favours the minority spin.", "The magnetic order is undecided, since the lowest states are too close to rank with confidence. One of them has opposed spins and no net moment, and the values are for another.", "This is the lowest state found from 38 collinear starts. The list's distances and energies, per F, are from rougher runs with fewer k-points, on the structure relaxed from parallel spins. With the full k-points, and relaxed only where that promised a gain, the best other state lies 0.6 meV per F higher. The list leaves out further states, from +6.6 up.", "The ground state's Fermi level lies less than 0.1 eV below a gap of about 7.1 eV, with 2 holes between them for every 22 atoms. It is a half-metal, with its gap in the majority spin. The crystal's carriers and moments are those of holes in its anions' p bands. A functional without exact exchange spreads such holes too far, and so can a hybrid on the same symmetric structure. A real crystal would probably trap them, on single anions or in bonds between two, and not be a magnetic metal."]}}